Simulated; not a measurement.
{"formula": "NbMnRuIr", "space_group": "F-43m", "property": "optical response and colour of a metal", "method": {"name": "r²SCAN", "program": "dft", "known_error": "In our tests on 21 metals, its reflectance near 633 nm missed the measured one by 4 percentage points in the median, but by 19 to 28 in copper, TiN and AuAl₂, and in an earlier test by 38 in VN."}, "notes": ["The spectrum is that of independent particles, without local fields or spin–orbit coupling. The free electrons' damping isn't calculated, but taken as 0.1 eV. The transitions between bands are smeared by 0.1 eV, and their lifetimes, which would smooth peaks and dips, are left out.", "A reflectance is a flat surface's at normal incidence, and the colour is that of its mirror reflection in daylight. They and ε are means over polarisations. The film is free-standing and has that mean ε, and the sunlight is AM1.5G. The sphere is far smaller than the wavelength, and a value for a range is a mean over photon energy. The dip is the lowest clear local minimum from 390 to 750 nm, and its place is only rough.", "These are the figures of the magnetic order that is given, and can change much with that order. The plasma energy and colour can be far off if the moments are false.", "The lowest plasmon is taken as the first energy at which ε₁ rises through zero with an ε₂ under 2, or under 5 if that zero is sharp. The strongest peak of energy loss can lie far higher. Over 8 eV ε₁ often grazes zero, so the plasmon can be many eV wide, and another zero could have counted. Its energy hasn't been tested against measurement.", "The remaining notes are on the crystal's structure and ground state.", "r²SCAN can give a metal moments that are too large, or that the real one lacks, and can choose the wrong order."], "values": {"unscreened_plasma_energy_of_free_electrons_eV": 3.22, "lowest_plasmon_eV": 14.05, "interband_onset_eV": null, "reflectance_percent": {"450 nm": 59, "550 nm": 59, "633 nm": 55, "650 nm": 54}, "permittivity_at_633_nm": {"ε1": 25, "ε2": 27}, "dip_in_reflectance": {"wavelength_nm": 430, "reflectance_percent": 56}, "interband_ε2": {"0.5 eV": 50, "0.75 eV": 39, "1 eV": 32, "1.25 eV": 36, "1.5 eV": 23, "2 eV": 29, "3 eV": 33, "5 eV": 12}, "colour_CIELAB": {"L*": 81, "a*": -4, "b*": -1, "C*": 4}, "sunlight_absorbed_by_an_opaque_piece_percent": 43, "daylight_through_a_10_nm_film_percent": 11, "absorption_of_a_small_sphere_in_water_um2_per_um3": {"400 to 700 nm": 6.3, "700 to 1350 nm": 3.5}, "mean_interband_ε2_from_800_to_2500_nm": 35}, "structure": {"cell": {"a": 6.221}, "sites": [["Nb", "4a", 0, 0, 0], ["Mn", "4b", 0.5, 0.5, 0.5], ["Ru", "4c", 0.25, 0.25, 0.25], ["Ir", "4d", 0.75, 0.75, 0.75]], "relaxed_in": "r²SCAN", "starting_structure": "a calculated one from the Alexandria database"}, "ground_state": {"method": "r²SCAN", "program": "dft", "energy_above_hull_meV_per_atom": 0, "magnetic_order": "ferromagnetic"}, "notes_on_the_results": {"notes": ["The mean ε₁ first rises through zero at 0.38 eV, but with an ε₂ of 63 that is too damped to count as a plasmon. The lowest zero that is sharp, or has little loss, is the plasmon at 14.05 eV.", "Up to 8 eV, the mean ε₂ of the transitions between bands has local peaks of 50 at 0.5 eV, 40 at 2.4 eV and 37 at 3.1 eV. It is already over 1 at 0.3 eV, the lowest energy that is looked at, so no onset is given. A clear window, in which it stays under 1 just above the plasmon, is looked for only where the plasmon lies under 5 eV.", "Between 0.5 and 5 eV, a small sphere of it in water absorbs with its most prominent peak at 1.50 eV, where its cross-section for each volume is 5.0 μm² per μm³ and ε is 11 + 23i. By 5 eV that cross-section has risen further, to 44. The sphere's plasmon needs ε₁ near −3.5 and a small ε₂."]}, "run_times": {"this_property": ["r²SCAN single point with independent-particle optics (4 atoms, 15×15×15 k-mesh, 74 bands, k·p interpolation between the k-points, spin-polarised): 92 s on 4 vCPUs (AMD EPYC)."]}}